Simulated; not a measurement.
{"formula": "K5PPo", "space_group": "P4/mmm", "property": "Bader charges", "method": {"name": "r²SCAN+rVV10, with Bader's analysis of the density", "program": "our DFT code", "known_error": "In our tests on over 100 crystals, our DFT code's and VASP's mean charges of an element differed by 0.01 e in the median, and by about 0.3 e at most, in perchlorates, where our DFT code's match a calculation with all the electrons."}, "notes": ["A Bader charge is not an oxidation state: in a salt it's usually smaller, and in an alloy it also counts how the atoms share the space.", "Our own script averages the atoms' charges, and gives any maximum of the density on a bond between two like atoms of a non-metal or metalloid to those atoms.", "The values leave out spin–orbit coupling.", "The remaining notes are on the crystal's structure and ground state.", "Nearly all the compounds of Po from which the hull is built are copies of like elements' compounds, so a missing competing phase is likelier than usual.", "Without spin–orbit coupling, the gap in r²SCAN+rVV10 of a compound of Pb, Bi or Po can be far wider than the real one, as it is in PbTe and Bi₂Te₃."], "structure": {"cell": {"a": 5.548, "c": 8.527}, "sites": [["K", "1a", 0, 0, 0], ["K", "4i", 0, 0.5, 0.3014], ["P", "1b", 0, 0, 0.5], ["Po", "1c", 0.5, 0.5, 0]], "relaxed_in": "r²SCAN+rVV10", "starting_structure": "a guess, made by putting other elements into another crystal's structure, with its cell estimated from like compounds, by learned potentials and a fit to DFT's volumes"}, "values": {"mean_charges_e": {"K": 0.72, "P": -2.06, "Po": -1.55}, "mean_basin_volumes_Å3": {"K": 25.5, "P": 59.8, "Po": 74.0}}, "ground_state": {"method": "r²SCAN+rVV10", "program": "our DFT code", "energy_above_hull_meV_per_atom": 0, "magnetic_order": "none"}, "run_times": {"this_property": ["Our DFT code, r²SCAN+rVV10 single point with Bader charges (7 atoms, 150 k-points): 20 s on 4 vCPUs (Intel Xeon)."]}}